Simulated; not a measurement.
{"formula": "Cs2RbBi", "space_group": "P6_3/mmc", "property": "spin–orbit splittings at the band edges", "method": {"name": "r²SCAN with spin–orbit coupling", "program": "dft", "known_error": "In our tests on 11 semiconductors with no atom heavier than tellurium, r²SCAN's split-off energies were typically 5% under the measured ones (in Carrier and Wei, arXiv:cond-mat/0403409), while its gaps are usually too narrow, and its spin splittings have had only one test against measurement (Sakano et al., arXiv:1205.3005)."}, "notes": ["The bands, and so the gap, were made self-consistent with spin–orbit coupling, with no atom moved.", "The remaining notes are on the crystal's structure and ground state.", "Without spin–orbit coupling, the gap in r²SCAN+rVV10 of a compound of Pb, Bi or Po can be far wider than the real one, as it is in PbTe and Bi₂Te₃.", "With spin–orbit coupling a gap in r²SCAN+rVV10 is usually too narrow, so it needn't be nearer the real one than the gap without."], "structure": {"cell": {"a": 6.466, "c": 11.914}, "sites": [["Cs", "4f", "1/3", "2/3", 0.5841], ["Rb", "2b", 0, 0, 0.25], ["Bi", "2c", "1/3", "2/3", 0.25]], "relaxed_in": "r²SCAN+rVV10", "starting_structure": "a calculated one, made by putting other elements into a structure from the Materials Project or the Crystallography Open Database and relaxing it with the learned potential PET-OMat"}, "values": {"r²SCAN_gap_without_the_coupling_eV": 0.24, "r²SCAN_gap_with_the_coupling_eV": 0.0}, "ground_state": {"method": "r²SCAN+rVV10", "program": "dft", "energy_above_hull_meV_per_atom": 15, "magnetic_order": "none"}, "notes_on_the_results": {"notes": ["With the coupling any gap is under 0.05 eV in this functional, so there are no band edges to tell of.", "HSE06 with the coupling keeps a gap, of 0.09 eV.", "The remaining notes are on the crystal's structure and ground state.", "Spin–orbit coupling takes the ground state's density of states at the Fermi level from 0.00 to 0.95 per eV per atom."]}, "run_times": {"this_property": ["r²SCAN single point, 2 runs (8 atoms): 10 s (32 k-points) and 18 s (144 k-points) on 4 vCPUs (Intel Xeon).", "r²SCAN single point with band energies, 2 runs (8 atoms, 75 k-points): 15 s (bands at 18 k-points) and 32 s (bands at 56 k-points) on 4 vCPUs (Intel Xeon).", "r²SCAN+SOC single point with band energies (8 atoms, 75 k-points, with a search for the band edges over many further k-points): 8 s on 16 vCPUs (AMD EPYC).", "Together these used 7.1 vCPU-minutes."]}}